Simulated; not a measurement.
{"formula": "V3Ir7", "space_group": "C2/m", "property": "Bader charges", "method": {"name": "r²SCAN, with Bader's analysis of the density", "program": "our DFT code", "known_error": "In our tests on over 100 crystals, our DFT code's and VASP's mean charges of an element differed by 0.01 e in the median, and by about 0.3 e at most, in perchlorates, where our DFT code's match a calculation with all the electrons."}, "notes": ["Sites are numbered by element in the order of the structure's list, and are given only where an element's atoms differ by 0.05 e or more.", "A Bader charge is not an oxidation state: in a salt it's usually smaller, and in an alloy it also counts how the atoms share the space.", "Our own script averages the atoms' charges, and gives any maximum of the density on a bond between two like atoms of a non-metal or metalloid to those atoms.", "Electrons between the atoms, as in an electride, count as an atom's unless the density has a maximum there.", "The values leave out spin–orbit coupling."], "values": {"mean_charges_e": {"V": 1.35, "Ir": -0.58}, "charges_of_unlike_sites_e": {"V1": 1.39, "V2": 1.33, "Ir1": -0.49, "Ir2": -0.68, "Ir3": -0.64, "Ir4": -0.46}, "mean_basin_volumes_Å3": {"V": 8.6, "Ir": 16.0}}, "structure": {"cell": {"a": 13.83, "b": 3.808, "c": 5.379, "beta": 102.57}, "sites": [["V", "2a", 0, 0, 0], ["V", "4i", 0.195, 0, 0.6124], ["Ir", "2c", 0, 0, 0.5], ["Ir", "4i", 0.203, 0, 0.1132], ["Ir", "4i", 0.398, 0, 0.6948], ["Ir", "4i", 0.4004, 0, 0.1983]], "relaxed_in": "r²SCAN", "starting_structure": "a calculated one from the Alexandria database"}, "ground_state": {"method": "r²SCAN", "program": "our DFT code", "energy_above_hull_meV_per_atom": 48, "magnetic_order": "none"}, "run_times": {"this_property": ["Our DFT code, r²SCAN single point with Bader charges (10 atoms, 675 k-points): 23 s on 16 vCPUs (AMD EPYC)."]}}